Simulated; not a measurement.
{"formula": "NaEu(C2O4)(SO3)·3H2O", "space_group": "P-1", "property": "effective masses", "method": {"name": "r²SCAN+rVV10 without spin–orbit coupling or phonons, as the bare bands' conductivity masses, averaged over each edge's carriers at 300 K", "program": "The DFT code and BoltzTraP2 26.3.1", "known_error": "We have no test on magnets or on bands as narrow as its electrons' and holes', whose masses depend strongly on the functional, and whose real carriers often hop as small polarons."}, "notes": ["A carrier's mass is the harmonic mean over directions.", "The distance to the next band is the least at one k-point, among the states within 0.1 eV of the edge.", "A density-of-states mass is that of one band with both spins which would hold as many carriers.", "Spin–orbit coupling on its heavy atoms can change the masses markedly.", "The moments are held in their order, which a real crystal may have lost at 300 K. Another order, even of nearly the same energy, can halve or double a heavy mass.", "Values are capped at 50 mₑ. A heavier mass is only rough, and the interpolation's noise can make it far too light.", "Coordinates of k are in the reciprocal axes of the conventional cell.", "The remaining notes are on the crystal's structure and ground state.", "r²SCAN puts Eu's filled 4f levels too high, which narrows the gap of a compound of divalent Eu or closes it, and its volume can be 5% too small. It also binds trivalent Eu too weakly, by about 0.6 eV for each Eu atom beyond its usual error, in our test against measurement.", "Beside the open 4f shell of trivalent Ce, Eu or Yb, the gap in r²SCAN+rVV10 usually opens at the 4f levels, and was 4 to 8 times too narrow in our tests on five oxides.", "r²SCAN+rVV10 can choose the wrong magnetic order, or give one to a crystal that really has none."], "caution": "Some of these results are doubtful; see the notes after them.", "structure": {"cell": {"a": 6.279, "b": 8.388, "c": 9.484, "alpha": 89.16, "beta": 72.04, "gamma": 69.47}, "sites": [["Na", "2i", 0.2387, 0.4653, 0.0651], ["Eu", "2i", 0.3748, 0.1283, 0.3378], ["H", "2i", 0.0425, 0.2078, 0.9594], ["H", "2i", 0.1152, 0.7162, 0.8754], ["H", "2i", 0.0734, 0.0287, 0.7517], ["H", "2i", 0.1568, 0.1806, 0.7154], ["H", "2i", 0.4254, 0.6925, 0.1959], ["H", "2i", 0.4946, 0.4926, 0.7515], ["C", "2i", 0.0047, 0.4702, 0.5766], ["C", "2i", 0.4709, 0.9197, 0.0232], ["S", "2i", 0.2617, 0.7678, 0.55], ["O", "2i", 0.0028, 0.6977, 0.9648], ["O", "2i", 0.0054, 0.8847, 0.6348], ["O", "2i", 0.11, 0.42, 0.3129], ["O", "2i", 0.1284, 0.3157, 0.577], ["O", "2i", 0.1712, 0.0848, 0.778], ["O", "2i", 0.3746, 0.7029, 0.6727], ["O", "2i", 0.3888, 0.8929, 0.4837], ["O", "2i", 0.4055, 0.9065, 0.1604], ["O", "2i", 0.4711, 0.5711, 0.1667], ["O", "2i", 0.4935, 0.8152, 0.9215]], "relaxed_in": "r²SCAN+rVV10", "starting_structure": "a measured one from the Crystallography Open Database"}, "values": {"electron_mass_mₑ": 18, "electron_masses_by_direction_mₑ": {"at 16° from the normal to the ab plane": 9.2, "at 5° from [1−10]": 22, "at 22° from [110]": "over 50"}, "electron_density_of_states_mass_mₑ": 8.4, "effective_density_of_conduction_states_at_300_K_per_cm3": 6.1e+20, "conduction_bottom_at": "Γ", "distance_to_the_next_conduction_band_of_its_spin_eV": 0.0, "distance_to_the_conduction_bottom_of_the_other_spin_eV": 3.27, "hole_mass_mₑ": "over 50", "hole_masses_by_direction_mₑ": {"at 14° from the normal to the ab plane": 40, "at 11° from b": "over 50", "at 32° from the normal to the bc plane": "over 50"}, "hole_density_of_states_mass_mₑ": 11, "effective_density_of_valence_states_at_300_K_per_cm3": 9.4e+20, "valence_top_at": "zone-boundary point k = (0.5, 0.5, 0.5)", "distance_to_the_next_valence_band_of_its_spin_eV": 0.17, "distance_to_the_valence_top_of_the_other_spin_eV": 0.14}, "ground_state": {"method": "r²SCAN+rVV10", "program": "dft", "energy_above_hull_meV_per_atom": 64, "magnetic_order": "ferromagnetic", "kind_of_order_is_decided_in_this_method": false}, "notes_on_the_results": {"notes": ["Electrons, whose edge lies at Γ: 9.17 mₑ at 16° from the normal to the ab plane, 22.1 at 5° from [1−10] and 68 at 22° from [110], with a harmonic mean of 17.7. Their density-of-states mass, that of one band with both spins which would hold as many carriers as all their valleys do, is 8.37 mₑ. At the edge's own wavevector, the next band of its spin lies 0.13 eV higher. Among the states within 0.1 eV of the edge, that vertical distance falls to zero. The other spin's edge lies about 3.27 eV higher.", "Holes, whose edge lies at the zone-boundary point k = (0.5, 0.5, 0.5): 40.1 mₑ at 14° from the normal to the ab plane, 55 at 11° from b and 150 at 32° from the normal to the bc plane, with a harmonic mean of 61. Their density-of-states mass, that of one band with both spins which would hold as many carriers as all their valleys do, is 11.2 mₑ. At the edge's own wavevector, the next band of its spin lies 0.30 eV lower. Among the states within 0.1 eV of the edge, that vertical distance falls to about 0.17 eV. The other spin's edge lies about 0.14 eV lower.", "HSE06 puts the conduction bottom at zone-boundary point k = (0.5, 0.5, 0), so the electrons' masses may differ from these.", "HSE06 puts the valence top at zone-boundary point k = (0, 0.5, 0), so the holes' masses may differ from these.", "The gap of these bands, 0.12 eV, is well under HSE06's, 2.20, so their edges may be other states than the real ones, or have other shapes.", "The remaining notes are on the crystal's structure and ground state.", "Its Eu has a moment of about 6 μB, which marks it as trivalent, or nearly so. The real trivalent ion has no moment in its ground state, since its orbital moment, which is left out here, cancels its spin. r²SCAN+rVV10 also puts its one empty majority-spin 4f level at or just above the Fermi level, which closes any real gap or makes it far too narrow.", "The magnetic order is undecided, since the lowest states are too close to rank with confidence."]}, "run_times": {"this_property": ["r²SCAN+rVV10 single point with band energies, 5 runs (42 atoms, 96 k-points, spin-polarised): from 44 s (bands at 2 k-points) to 2.3 min (bands at 320 k-points) on 16 vCPUs (AMD EPYC), summing to 8.1 min.", "BoltzTraP2, band interpolation and Boltzmann transport (42 atoms, 7 bands, 243 irreducible k-points): 4 s on 4 vCPUs (Intel Xeon).", "Together these used 2.2 vCPU-hours."]}}